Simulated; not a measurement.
{"formula": "Li2VO2F2", "space_group": "Cm", "property": "band gap", "method": {"name": "HSE06, without phonons or spin–orbit coupling", "program": "dft", "known_error": "In our tests on seven magnetic oxides of Ti or V, HSE06's gap was 0.9 to 2.2 eV wider than the measured one."}, "notes": ["Excitations within a partly filled d shell can absorb light far below this gap.", "Coordinates of k are in the reciprocal axes of the conventional cell.", "The remaining notes are on the crystal's structure and ground state.", "r²SCAN+U can choose the wrong magnetic order, or give one to a crystal that really has none.", "With a U, an order of the d orbitals can distort a crystal far more than it really does."], "caution": "The crystal's structure or ground state is in some doubt; see the notes after the results.", "values": {"band_gap_eV": 2.72, "gap_type": "direct", "valence_top_at": "zone-boundary point k = (1, 0, 0)", "conduction_bottom_at": "zone-boundary point k = (1, 0, 0)", "least_direct_gap_eV": 2.72, "sizes_of_the_largest_moments_within_atomic_spheres_μB": {"V": 1.5}}, "structure": {"cell": {"a": 9.983, "b": 5.735, "c": 5.831, "beta": 124.45}, "sites": [["Li", "2a", 0, 0, 0], ["Li", "2a", 0.3594, 0, 0.5981], ["Li", "4b", 0.1178, 0.2387, 0.5962], ["V", "2a", 0.3685, 0, 0.1143], ["V", "2a", 0.7399, 0, 0.2216], ["O", "2a", 0.6157, 0, 0.3401], ["O", "2a", 0.6261, 0, 0.8791], ["O", "4b", 0.364, 0.2477, 0.3365], ["F", "2a", 0.1267, 0, 0.8531], ["F", "2a", 0.1286, 0, 0.3827], ["F", "4b", 0.3636, 0.2296, 0.859]], "relaxed_in": "r²SCAN+U (U = 1 eV on V)", "starting_structure": "a calculated one from the Materials Project"}, "ground_state": {"method": "r²SCAN+U", "program": "dft", "energy_above_hull_meV_per_atom": 31, "band_gap_eV": 1.33, "magnetic_order": "ferromagnetic", "kind_of_order_is_decided_in_this_method": false}, "notes_on_the_results": {"notes": ["Both edges belong to the majority spin.", "The remaining notes are on the crystal's structure and ground state.", "The crystal's structure is within 0.1 Å of space group R3m.", "The crystal's relaxation began in space group R3m with 14 atoms in the primitive cell, and didn't keep that symmetry.", "Learned potentials relaxed some other structures of this formula and put them higher, and DFT didn't calculate them, so one may still be lower.", "The magnetic order is undecided, since the lowest states are too close to rank with confidence.", "The gap depends on the order: in r²SCAN+U and on the same k-points, another state, with opposed spins and no net moment, has a gap that is 0.09 eV wider."]}, "run_times": {"this_property": ["HSE06 single point with band energies (14 atoms, 48 k-points, bands at 3 k-points, spin-polarised): 47 s on 16 vCPUs (Intel Xeon)."]}}